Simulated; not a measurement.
{"formula": "Cd2Sn2Sb3P", "space_group": "C2", "property": "refractive index and optical absorption", "method": {"name": "r²SCAN+rVV10 by independent particles, moved to HSE06's gap, without excitons, local fields, phonons or spin–orbit coupling", "program": "dft"}, "caution": "Some of these results are doubtful; see the notes after them.", "values": {"refractive_index_at_589_nm": null, "onset_of_direct_absorption_at_1_per_μm_eV": null}, "structure": {"cell": {"a": 13.969, "b": 6.405, "c": 6.342, "beta": 116.16}, "sites": [["Cd", "4c", 0.1146, 0, 0.8412], ["Sn", "4c", 0.121, 0.4641, 0.3846], ["Sb", "2a", 0, 0.7269, 0], ["Sb", "4c", 0.2497, 0.7255, 0.7581], ["P", "2b", 0, 0.2409, 0.5]], "relaxed_in": "r²SCAN+rVV10", "starting_structure": "a calculated one from the Open Quantum Materials Database"}, "ground_state": {"method": "r²SCAN+rVV10", "program": "dft", "energy_above_hull_meV_per_atom": 17, "magnetic_order": "none"}, "notes_on_the_results": {"notes": ["The unshifted direct gap is under 0.15 eV. The dipoles grow as one over that gap, and a shift doesn't shrink them, so the absorption near the edge can be far too high. So none of the figures in these notes is given as a value.", "Optical spectrum by independent particles, in the DFT code with r²SCAN+rVV10, without excitons, local fields, phonons or spin–orbit coupling. Every transition is moved up by 0.27 eV, which makes the least direct gap 0.35 eV, as in HSE06. That is also its band gap.", "The transition across r²SCAN+rVV10's least direct gap, at Γ, is allowed: its Kane energy 2|p|²/m is 4.18 eV, as a mean over polarisations. Another strong one lies only 0.12 eV higher, and isn't counted.", "Averaged over polarisations, absorption reaches 1 per μm (10⁴ cm⁻¹) at 0.50 eV, which is 0.15 eV above the band gap of 0.35 eV, and 10 per μm at 1.52 eV. At 589 nm (2.10 eV) it is 39 per μm.", "Some polarisation reaches 1 per μm at 0.37 eV, and at 0.56 eV all of them do, a spread of 0.19 eV. The first polarisation lies at 3° from a and the last along b, 90° apart.", "Up to 7 eV, the mean ε₂ has peaks of 15 at 1.9 eV and 17 at 4.2 eV.", "With the ions held, the mean permittivity is 15.24 in the static limit, for a long-wave index of 3.90 and a birefringence of 0.292. At 589 nm the mean refractive index is 3.63 (3.37 at 5° from a, 3.71 along b and 3.80 nearly perpendicular to the ab plane), with a birefringence of 0.425. That photon's energy lies above the direct gap, so the index there is the real part of a complex one, and can change fast with the wavelength. The mean index doesn't rise from 656 nm to 486, where it is 4.27 and 3.43, so it has no Abbe number.", "Sunlight (AM1.5G) offers 67.8 mA/cm² above the band gap of 0.35 eV, of which a film 500 nm thick on a mirror, with no reflection at its front, absorbs 64.2. With only the radiative loss of a perfect absorber with that gap, the film's efficiency would be 6.8%.", "The shift exceeds the gap that it corrects, so the strength of the absorption near the edge is uncertain. If p, d or f levels of Sb form a band edge, spin–orbit coupling mixes them, which can shrink the spread between polarisations.", "The remaining notes are on the crystal's structure and ground state.", "In r²SCAN+rVV10, a gap as narrow as this crystal's is often half the real one, or less."], "on_the_method": {"known_error": "Our tests don't cover a spectrum that fails its checks."}}, "run_times": {"this_property": ["HSE06 single point with band energies, 3 runs (8 atoms, 60 k-points): from 95 s (bands at 1 k-point) to 2.3 min (bands at 5 k-points) on 16 vCPUs (AMD EPYC), summing to 5.7 min.", "r²SCAN+rVV10 single point with independent-particle optics, 2 runs (8 atoms, 240 k-points): 22 s (1 k-point for the optics, 12 empty bands) and 12 min (45 empty bands) on 16 vCPUs (AMD EPYC).", "Together these used 4.9 vCPU-hours."]}}